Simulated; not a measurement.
{"series": "on bare Ru(0001): first a precursor of Mo dissociates at its bond to Cl; and in this step the fragment gives Cl to the face", "what_changes": "the rest of the precursor", "about": "These values are gathered from the members' own records, and the series may have further members that aren't given here. A pair of members is compared in the methods that have both. The methods disagree on it if two put it in opposite orders, each by more than any stated margin, and it's otherwise too close to tell if one is within that margin. Signs are counted likewise. A percentage is null where the mean size is within the margin. Agreement between methods doesn't show that they're right.", "quantities": [{"quantity": "the barrier from the lowest earlier minimum on the surface to the saddle, in eV", "methods_and_checks": ["Plane-wave PAW DFT on slabs in the DFT code, with no zero-point terms. A learned potential proposed the structures, r²SCAN+rVV10 converged them, and any other method is a single point on those. This sort of step hasn't been checked against measurements. Where 17 of our saddles' energies from the gas were set against experiments, mostly for small molecules on silicon and metals, r²SCAN+rVV10 was off by 0.38 eV on average (70% of their mean size), and too low in 16. On the same structures the error was 0.30 eV (55%) in rev-vdW-DF2, 0.28 eV (51%) in RPBE. RPBE has no dispersion term, so can put a state that dispersion binds, as it does a large adsorbed molecule, far too high. The methods' agreement is therefore also counted without it."], "members": [{"member": "MoCl₅", "note": "Its own record lists a doubt.", "r²SCAN+rVV10": 0.24, "rev-vdW-DF2": 0.07, "RPBE": 0.2}, {"member": "MoO₂Cl₂", "note": "Its own record lists a doubt.", "r²SCAN+rVV10": 0.53, "rev-vdW-DF2": 0.53, "RPBE": 0.86}], "agreement": {"margin": 0.03, "all methods but RPBE": {"on_each_member's_sign": {"agree": 2, "disagree": 0}, "on_each_pair's_order": {"agree": 1, "disagree": 0}}, "all methods": {"on_each_member's_sign": {"agree": 2, "disagree": 0}, "on_each_pair's_order": {"agree": 1, "disagree": 0}}, "rev-vdW-DF2 against r²SCAN+rVV10": {"on_each_member's_sign": {"agree": 2, "disagree": 0}, "on_each_pair's_order": {"agree": 1, "disagree": 0}, "mean_difference": -0.085, "mean_absolute_difference_as_percent_of_the_mean_size": 22.1, "mean_absolute_difference_in_changes_between_members_as_percent_of_their_mean_size": 58.6}, "RPBE against r²SCAN+rVV10": {"on_each_member's_sign": {"agree": 2, "disagree": 0}, "on_each_pair's_order": {"agree": 1, "disagree": 0}, "mean_difference": 0.145, "mean_absolute_difference_as_percent_of_the_mean_size": 48.1, "mean_absolute_difference_in_changes_between_members_as_percent_of_their_mean_size": 127.6}}}, {"quantity": "the largest rise on the whole way from the reactants to the products, any desorption included, in eV", "methods_and_checks": ["Plane-wave PAW DFT on slabs in the DFT code, with no zero-point terms. A learned potential proposed the structures, r²SCAN+rVV10 converged them, and any other method is a single point on those. This sort of step hasn't been checked against measurements. Where 17 of our saddles' energies from the gas were set against experiments, mostly for small molecules on silicon and metals, r²SCAN+rVV10 was off by 0.38 eV on average (70% of their mean size), and too low in 16. On the same structures the error was 0.30 eV (55%) in rev-vdW-DF2, 0.28 eV (51%) in RPBE. RPBE has no dispersion term, so can put a state that dispersion binds, as it does a large adsorbed molecule, far too high. The methods' agreement is therefore also counted without it."], "members": [{"member": "MoCl₅", "note": "Its own record lists a doubt.", "r²SCAN+rVV10": 0.24, "rev-vdW-DF2": 0.07, "RPBE": 0.2}, {"member": "MoO₂Cl₂", "note": "Its own record lists a doubt.", "r²SCAN+rVV10": 0.53, "rev-vdW-DF2": 0.53, "RPBE": 0.86}], "agreement": {"margin": 0.03, "all methods but RPBE": {"on_each_member's_sign": {"agree": 2, "disagree": 0}, "on_each_pair's_order": {"agree": 1, "disagree": 0}}, "all methods": {"on_each_member's_sign": {"agree": 2, "disagree": 0}, "on_each_pair's_order": {"agree": 1, "disagree": 0}}, "rev-vdW-DF2 against r²SCAN+rVV10": {"on_each_member's_sign": {"agree": 2, "disagree": 0}, "on_each_pair's_order": {"agree": 1, "disagree": 0}, "mean_difference": -0.085, "mean_absolute_difference_as_percent_of_the_mean_size": 22.1, "mean_absolute_difference_in_changes_between_members_as_percent_of_their_mean_size": 58.6}, "RPBE against r²SCAN+rVV10": {"on_each_member's_sign": {"agree": 2, "disagree": 0}, "on_each_pair's_order": {"agree": 1, "disagree": 0}, "mean_difference": 0.145, "mean_absolute_difference_as_percent_of_the_mean_size": 48.1, "mean_absolute_difference_in_changes_between_members_as_percent_of_their_mean_size": 127.6}}}, {"quantity": "the reaction energy, in eV", "methods_and_checks": ["Plane-wave PAW DFT on slabs in the DFT code, with no zero-point terms. A learned potential proposed the structures, r²SCAN+rVV10 converged them, and any other method is a single point on those. This sort of step hasn't been checked against measurements. Where 17 of our saddles' energies from the gas were set against experiments, mostly for small molecules on silicon and metals, r²SCAN+rVV10 was off by 0.38 eV on average (70% of their mean size), and too low in 16. On the same structures the error was 0.30 eV (55%) in rev-vdW-DF2, 0.28 eV (51%) in RPBE. RPBE has no dispersion term, so can put a state that dispersion binds, as it does a large adsorbed molecule, far too high. The methods' agreement is therefore also counted without it."], "members": [{"member": "MoCl₅", "note": "Its own record lists a doubt.", "r²SCAN+rVV10": -0.06, "rev-vdW-DF2": -0.26, "RPBE": -0.14}, {"member": "MoO₂Cl₂", "note": "Its own record lists a doubt.", "r²SCAN+rVV10": 0.23, "rev-vdW-DF2": 0.18, "RPBE": 0.32}], "agreement": {"margin": 0.03, "all methods but RPBE": {"on_each_member's_sign": {"agree": 2, "disagree": 0}, "on_each_pair's_order": {"agree": 1, "disagree": 0}}, "all methods": {"on_each_member's_sign": {"agree": 2, "disagree": 0}, "on_each_pair's_order": {"agree": 1, "disagree": 0}}, "rev-vdW-DF2 against r²SCAN+rVV10": {"on_each_member's_sign": {"agree": 2, "disagree": 0}, "on_each_pair's_order": {"agree": 1, "disagree": 0}, "mean_difference": -0.125, "mean_absolute_difference_as_percent_of_the_mean_size": 86.2, "mean_absolute_difference_in_changes_between_members_as_percent_of_their_mean_size": 51.7}, "RPBE against r²SCAN+rVV10": {"on_each_member's_sign": {"agree": 2, "disagree": 0}, "on_each_pair's_order": {"agree": 1, "disagree": 0}, "mean_difference": 0.005, "mean_absolute_difference_as_percent_of_the_mean_size": 58.6, "mean_absolute_difference_in_changes_between_members_as_percent_of_their_mean_size": 58.6}}}]}